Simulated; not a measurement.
{"formula": "Ga2S3", "space_group": "Imm2", "property": "point defect", "of": {"defect": "interstitial H"}, "method": {"name": "HSE06 supercell at one k-point, with the atoms held where r²SCAN left them after a search in PBEsol, and corrected for its size", "program": "VASP 6.6.1, with our DFT code for the band gap and the permittivities, and pydefect 0.10.1 for the correction", "known_error": "Hydrogen's levels were 0.09 eV from measured ones on average in eight semiconductors."}, "notes": ["Charges from +1 to −1 were calculated, in a supercell of 50 atoms whose images lie 11.1 Å apart. There, at one mean-value k-point, away from Γ, VASP relaxed 13 defect structures with PBEsol, and then, with r²SCAN, the best at each charge that the defect held. A relaxation stops, often at its first step in the second functional, once it is predicted to gain under 4 meV more in the first or 8 meV in the second, and that gain is counted. One that runs out of steps may have up to 50 meV left. The size correction (after Kumagai and Oba) uses a static permittivity of 7.8 to 11.1 by axis.", "Only its likeliest places were calculated, so a lower one may have been missed. Only the nearest neighbours are listed, so longer bonds may be left out.", "The remaining notes are on the crystal's structure and ground state.", "The gap in r²SCAN is typically 20 to 30% too narrow, by our tests."], "caution": "Some of these results are doubtful; see the notes after them.", "structure": {"cell": {"a": 3.677, "b": 11.139, "c": 5.365}, "sites": [["Ga", "4d", 0, 0.1592, 0], ["S", "2a", 0, 0, 0.2434], ["S", "4d", 0, 0.3337, 0.236]], "relaxed_in": "r²SCAN", "starting_structure": "a calculated one from the Alexandria database"}, "values": {"host_band_gap_eV": 2.58, "stable_charges": [1, -1], "transition_levels": [{"charges": "+1/-1", "above_valence_band_eV": 1.95, "below_conduction_band_eV": 0.64}]}, "ground_state": {"method": "r²SCAN", "program": "our DFT code", "energy_above_hull_meV_per_atom": 0, "magnetic_order": "none"}, "notes_on_the_results": {"notes": ["VASP then ran HSE06 on three of the defect's structures and on the perfect cell, with the atoms held. Those are the states that were stable in r²SCAN or might become so, and the hybrid hasn't tested any other charge. The valence-band top is the perfect cell's highest level, moved by r²SCAN's step from its k-point to the true top, and the gap of 2.6 eV is HSE06's by our DFT code.", "As the Fermi level rises through the gap, the defect's charge goes from +1 to −1. (+1/−1) lies 1.95 eV above the valence-band top and 0.64 eV below the conduction-band bottom. It takes more than one electron at once (negative U), and there the charge 0 lies 0.51 eV higher.", "Counting from the valence-band top, the study from r²SCAN's energies, in the same gap, has (+1/−1) at 1.86 eV.", "At a charge of +1, it has 1 S at 1.43 Å. At a charge of −1, it has 2 Ga at 1.70 to 1.77 Å.", "HSE06 often makes so wide a gap too narrow, by a few tenths of an eV or, in the widest, by over 2 eV, so levels may lie further from one edge or both than is given, and one just inside the true gap may be missed.", "Another form of this crystal is 3 meV per atom lower, so this one may be unstable to a distortion that this supercell can't hold."]}, "run_times": {"this_property": ["Our DFT code, r²SCAN single point (5 atoms, 72 k-points): 5 s on 4 vCPUs (AMD EPYC).", "Our DFT code, HSE06 single point with band energies (5 atoms, 72 k-points, bands at 2 k-points): 21 s on 16 vCPUs (AMD EPYC).", "Our DFT code, r²SCAN single point with band energies (5 atoms, 243 k-points, bands at 4 k-points): 7 s on 4 vCPUs (AMD EPYC).", "Our DFT code, r²SCAN DFPT Γ-point phonons, permittivity and Born charges with their ground state (5 atoms, 128 k-points, further k-points of its own for the field's response): 19 s on 16 vCPUs (AMD EPYC).", "pydefect, finite-size charge corrections, 21 runs: 2 to 3 s each on 4 vCPUs (AMD EPYC), summing to 46 s.", "Its runs, timed or not, include those on the perfect crystal, and the semilocal search for the defect's structures."]}}